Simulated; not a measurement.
{"material": "amorphous SiO₂/largely crystalline HfO₂ with an oxide layer of 50% Sm and 50% V", "family": "dipole layers between amorphous silica and largely crystalline hafnia", "design": {"dopant": "Sm", "codopant": "V", "share": 50}, "added_cations_1e14_per_cm2": {"Sm": 3.63, "V": 3.63}, "method": "Learned potentials made this structure. NEP89 quenched the two films, and PET-MAD relaxed them, and then, with every mass set to 25 u, melted the middle of the stack at 5000 K, held it at 3200 K for 4.5 ps, cooled it to 1400 K in 9 ps and then to 100 K, and relaxed it. r²SCAN in our DFT code at 500 eV (PAW, Γ point, dipole correction) then relaxed it for up to 12 steps, towards 0.12 eV/Å. Atoms tagged 0 stayed where the potentials put them, and those tagged 2 moved as one body. The undoped stacks' and crystalline oxides' values were calculated beforehand in our DFT code, with the same PAW files. A threshold shift is the vacuum step of a blank, which is the same stack with a layer of HfO₂, less this stack's. The learned potential is poor for open 4f shells, so it melted Y in place of Sm, and only the DFT relaxation tells the two apart. There Sm is trivalent, with its 4f electrons held in the core, so their levels are left out of the gap.", "check_against_measurements": "This method missed its check: for six elements, differences between mean shifts were 0.32 V off, where 0.25 was allowed and predicting no change gives 0.44. That supports a large change's direction, and not its size. The other quantities are unchecked. No measured shift was compared for Sm. No measured shift was compared for V.", "limits": "There is no silicon channel, gate metal or fixed charge, and the layer was put at the interface by hand. The potentials have no explicit long-range electrostatics. PET-MAD's energies favour large dipoles more than r²SCAN's do, so it probably exaggerates differences between layers. The slab's free faces can set its gap. The melt's height is fixed by an assumed volume for each oxide, which the added thickness mostly repeats.", "note": "This is one small glass. Its step scatters from glass to glass by 0.6 to 1.2 V, depending on the layer, so only the mean of many is a prediction. A state's shares are as our DFT code divides it among the atoms, and another division would give other shares.", "caution": "Some of these results are doubtful; see the notes after them.", "zero_of_the_shifts": "The blank only adds HfO₂ to HfO₂, which should shift nothing, yet its vacuum step lies 0.26 ± 0.05 V from that of the stack with no layer, for an unknown cause. So the zero of these shifts is unsure by about that much, and those from the blank were mostly more negative than the measured ones. This layer's mean shift is negative from the blank and positive from the stack with no layer, so the calculation doesn't show which way it moves a threshold.", "threshold_shift_of_all_cells_V": {"mean": -0.241, "standard_error": 0.066, "cells": 127, "mean_from_the_stack_with_no_layer": 0.026}, "r2SCAN": {"vacuum_step_hafnia_less_silica_eV": -2.051, "slab_gap_eV": 1.954, "highest_filled_state_shares": {"Si": 0.04, "O": 0.95, "Hf": 0.0, "Sm": 0.01, "V": 0.0}, "lowest_empty_state_shares": {"Si": 0.0, "O": 0.26, "Hf": 0.03, "Sm": 0.01, "V": 0.7}, "threshold_shift_V": 0.134, "largest_force_left_eV_per_angstrom": 0.1, "dopants": {"Sm": {"effective_coordination_number": 5.38, "oxygen_bond_angstrom": 2.329, "share_of_its_oxygens_on_Si": 0.24, "share_of_its_oxygens_on_Hf": 0.67}, "V": {"effective_coordination_number": 3.92, "oxygen_bond_angstrom": 1.721, "share_of_its_oxygens_on_Si": 0.29, "share_of_its_oxygens_on_Hf": 0.59}}, "Si_O_Si_bridges": 43, "oxygens_on_one_Si": 10, "O_O_bonds": 0}, "structure_from_the_learned_potentials": {"cell_angstrom": [10.5, 10.5, 30.0], "elements": "Si Si O O Si O Si O O O O O Si O O O Si O O O O Si O O Si O O O O O Si O O O O O O Si O O Si O O O Si O O O O O O Si O Si O O O Si O Si Si O Si Si Si Si Si O Si O Si O O O O Hf O Hf O O Hf O O Hf Hf Hf O Hf Hf O Hf O O O O O O O O Hf Hf O O O Hf Hf O Hf O O O O O Hf O O Hf Hf O O O Hf O O O O O Hf O O O Hf Hf O O O O Hf Hf Hf O O O O O O O Sm Sm V O O O V O Sm V O O O O O O O V Sm O O", "tags": "111011001010100101001111001110011000111011100111001000000111101000000110222122221111121121111222212122212212221121122211112111211122212211212121111111111111111111111111", "positions_angstrom": [[6.299, 1.023, 13.913], [10.061, 5.356, 10.832], [8.707, 7.536, 13.085], [8.092, 8.083, 7.89], [0.213, 2.832, 9.182], [7.512, 2.187, 14.383], [3.524, 4.917, 7.915], [3.116, 3.634, 6.971], [2.634, 0.362, 14.955], [4.098, 6.416, 5.424], [4.176, 3.115, 11.623], [0.769, 2.7, 5.994], [9.142, 2.236, 13.792], [2.774, 8.664, 6.394], [2.64, 6.227, 7.556], [7.643, 1.914, 9.85], [5.498, 5.743, 6.056], [9.809, 6.882, 10.216], [1.29, 6.825, 5.468], [4.812, 10.078, 5.988], [5.627, 9.939, 10.198], [0.577, 4.314, 13.394], [6.419, 10.422, 15.052], [3.307, 0.481, 10.954], [6.309, 0.128, 6.182], [5.06, 5.32, 7.562], [4.436, 5.631, 11.965], [1.527, 3.093, 13.089], [3.529, 4.677, 9.525], [6.863, 2.955, 7.625], [2.055, 2.389, 6.951], [5.051, 1.748, 9.239], [10.047, 1.209, 14.594], [10.346, 6.828, 7.809], [1.585, 2.335, 8.509], [8.13, 5.674, 8.903], [8.928, 1.841, 12.266], [6.709, 10.044, 11.365], [6.44, 0.832, 12.336], [6.619, 6.899, 6.0], [8.79, 1.254, 10.775], [10.216, 1.597, 10.111], [7.058, 6.716, 11.101], [3.594, 10.123, 8.423], [2.75, 7.057, 6.163], [8.608, 4.649, 11.158], [6.056, 4.453, 10.243], [6.559, 8.854, 12.414], [6.418, 1.572, 5.422], [9.166, 7.465, 5.568], [8.276, 10.202, 10.877], [3.431, 10.082, 6.816], [10.021, 4.987, 6.057], [7.791, 7.989, 6.282], [2.642, 0.963, 6.452], [6.151, 4.342, 5.448], [6.517, 0.387, 7.767], [4.98, 5.644, 13.479], [8.998, 9.326, 15.331], [4.302, 0.345, 9.725], [4.507, 4.411, 10.811], [9.66, 3.036, 7.978], [7.386, 5.325, 10.317], [9.029, 7.041, 8.729], [10.364, 6.546, 6.198], [6.956, 3.012, 5.992], [6.589, 1.735, 8.652], [8.534, 3.008, 5.595], [9.867, 3.431, 6.403], [0.369, 4.279, 9.905], [7.177, 7.393, 12.561], [7.341, 9.453, 5.729], [5.957, 7.391, 24.571], [8.349, 9.14, 22.564], [3.15, 0.39, 24.519], [1.019, 3.147, 17.895], [5.628, 2.141, 22.76], [9.766, 0.387, 23.049], [5.956, 0.391, 24.572], [3.1, 9.142, 22.562], [1.375, 7.696, 18.206], [9.55, 6.727, 15.59], [3.951, 7.417, 20.978], [3.416, 2.082, 20.341], [0.226, 0.096, 18.928], [7.101, 9.14, 24.149], [9.432, 7.462, 20.962], [7.943, 9.07, 20.393], [4.515, 7.391, 23.045], [1.479, 6.13, 19.726], [2.982, 9.299, 20.468], [7.456, 4.569, 16.106], [2.05, 0.72, 19.836], [5.628, 5.64, 22.759], [3.099, 2.142, 22.562], [0.708, 0.387, 24.575], [3.099, 5.644, 22.562], [4.453, 3.932, 20.948], [8.398, 3.892, 24.523], [9.946, 5.818, 20.063], [1.853, 5.638, 24.15], [5.957, 3.892, 24.573], [0.378, 9.139, 22.762], [8.923, 9.615, 18.7], [7.102, 5.64, 24.15], [1.852, 2.138, 24.15], [2.49, 3.878, 16.458], [7.102, 2.14, 24.15], [0.707, 3.889, 24.578], [3.148, 3.89, 24.518], [6.232, 9.597, 19.178], [5.431, 2.88, 16.422], [8.349, 2.142, 22.565], [5.398, 7.818, 18.528], [7.101, 7.271, 17.405], [3.149, 7.391, 24.521], [9.765, 7.388, 23.05], [4.516, 3.892, 23.045], [4.314, 0.313, 20.979], [2.307, 3.567, 19.436], [3.351, 8.368, 18.709], [3.283, 5.561, 20.332], [0.377, 5.638, 22.763], [9.667, 3.934, 20.961], [9.996, 6.969, 18.322], [6.721, 7.412, 20.207], [0.376, 2.139, 22.765], [8.734, 2.136, 20.479], [1.019, 1.275, 17.144], [9.768, 0.37, 20.907], [0.709, 7.388, 24.574], [1.854, 9.137, 24.149], [9.765, 3.888, 23.05], [8.225, 5.262, 19.136], [8.398, 7.391, 24.524], [8.398, 0.389, 24.522], [10.052, 2.076, 18.971], [8.642, 5.87, 17.212], [4.516, 0.392, 23.047], [0.824, 10.473, 15.513], [5.627, 9.141, 22.759], [0.791, 9.325, 17.236], [8.349, 5.642, 22.565], [0.726, 8.646, 14.34], [1.1, 8.905, 19.865], [7.009, 1.045, 17.667], [9.621, 3.765, 13.948], [7.398, 9.448, 16.851], [3.138, 1.694, 12.709], [6.274, 1.098, 19.148], [5.17, 9.133, 16.94], [0.36, 5.426, 12.228], [6.918, 2.761, 19.72], [6.447, 3.499, 15.326], [1.142, 5.298, 14.596], [4.461, 0.571, 16.202], [9.665, 8.019, 14.512], [4.609, 1.546, 18.734], [2.265, 6.574, 16.758], [5.644, 4.24, 13.988], [7.303, 0.572, 20.614], [10.221, 4.488, 17.494], [3.845, 5.863, 14.627], [4.857, 1.659, 14.187], [2.49, 5.351, 15.635], [6.508, 5.208, 20.364], [6.217, 6.672, 13.652], [4.797, 5.822, 19.038]]}, "structure_after_r2SCAN": {"cell_angstrom": [10.5, 10.5, 30.0], "elements": "Si Si O O Si O Si O O O O O Si O O O Si O O O O Si O O Si O O O O O Si O O O O O O Si O O Si O O O Si O O O O O O Si O Si O O O Si O Si Si O Si Si Si Si Si O Si O Si O O O O Hf O Hf O O Hf O O Hf Hf Hf O Hf Hf O Hf O O O O O O O O Hf Hf O O O Hf Hf O Hf O O O O O Hf O O Hf Hf O O O Hf O O O O O Hf O O O Hf Hf O O O O Hf Hf Hf O O O O O O O Sm Sm V O O O V O Sm V O O O O O O O V Sm O O", "tags": "111011001010100101001111001110011000111011100111001000000111101000000110222122221111121121111222212122212212221121122211112111211122212211212121111111111111111111111111", "positions_angstrom": [[6.205, 0.99, 13.895], [10.029, 5.367, 10.821], [8.578, 7.469, 13.148], [8.092, 8.083, 7.89], [0.211, 2.84, 9.182], [7.412, 2.145, 14.388], [3.524, 4.917, 7.915], [3.116, 3.634, 6.971], [2.436, 0.361, 14.965], [4.098, 6.416, 5.424], [4.119, 3.102, 11.614], [0.769, 2.7, 5.994], [9.032, 2.273, 13.796], [2.774, 8.664, 6.394], [2.64, 6.227, 7.556], [7.64, 1.92, 9.851], [5.498, 5.743, 6.056], [9.779, 6.9, 10.221], [1.29, 6.825, 5.468], [4.812, 10.078, 5.988], [5.623, 9.917, 10.166], [0.423, 4.372, 13.41], [6.268, 10.351, 14.997], [3.29, 0.439, 10.927], [6.309, 0.128, 6.182], [5.06, 5.32, 7.562], [4.333, 5.615, 11.952], [1.386, 3.162, 13.123], [3.498, 4.673, 9.517], [6.863, 2.955, 7.625], [2.055, 2.389, 6.951], [5.056, 1.741, 9.25], [9.972, 1.316, 14.641], [10.346, 6.828, 7.809], [1.585, 2.335, 8.509], [8.13, 5.674, 8.903], [8.881, 1.822, 12.28], [6.682, 10.035, 11.347], [6.355, 0.81, 12.319], [6.619, 6.899, 6.0], [8.776, 1.257, 10.778], [10.21, 1.611, 10.13], [7.001, 6.668, 11.124], [3.594, 10.123, 8.423], [2.75, 7.057, 6.163], [8.586, 4.634, 11.134], [6.018, 4.436, 10.25], [6.513, 8.84, 12.381], [6.418, 1.572, 5.422], [9.166, 7.465, 5.568], [8.255, 10.206, 10.888], [3.431, 10.082, 6.816], [10.021, 4.987, 6.057], [7.791, 7.989, 6.282], [2.642, 0.963, 6.452], [6.151, 4.342, 5.448], [6.517, 0.387, 7.767], [4.841, 5.626, 13.475], [8.927, 9.442, 15.227], [4.304, 0.335, 9.714], [4.462, 4.398, 10.804], [9.66, 3.036, 7.978], [7.355, 5.303, 10.304], [9.029, 7.041, 8.729], [10.364, 6.546, 6.198], [6.956, 3.012, 5.992], [6.589, 1.735, 8.652], [8.534, 3.008, 5.595], [9.867, 3.431, 6.403], [0.362, 4.281, 9.925], [7.057, 7.359, 12.574], [7.341, 9.453, 5.729], [5.589, 7.38, 24.638], [7.982, 9.129, 22.631], [2.782, 0.379, 24.586], [0.759, 3.1, 17.913], [5.26, 2.13, 22.827], [9.398, 0.376, 23.116], [5.589, 0.38, 24.639], [2.732, 9.131, 22.629], [1.147, 7.664, 18.217], [9.343, 6.858, 15.722], [3.641, 7.398, 21.055], [3.107, 2.061, 20.401], [-0.023, 0.06, 18.964], [6.733, 9.129, 24.216], [9.13, 7.448, 21.016], [7.666, 9.08, 20.446], [4.147, 7.38, 23.112], [1.227, 6.11, 19.772], [2.688, 9.272, 20.528], [7.364, 4.49, 16.042], [1.749, 0.691, 19.921], [5.26, 5.629, 22.826], [2.731, 2.131, 22.629], [0.34, 0.376, 24.642], [2.731, 5.633, 22.63], [4.128, 3.896, 21.013], [8.03, 3.881, 24.59], [9.703, 5.823, 20.119], [1.485, 5.627, 24.217], [5.589, 3.881, 24.64], [0.01, 9.128, 22.829], [8.673, 9.591, 18.756], [6.734, 5.629, 24.217], [1.485, 2.128, 24.216], [2.248, 3.829, 16.477], [6.734, 2.129, 24.217], [0.339, 3.878, 24.644], [2.78, 3.88, 24.585], [5.973, 9.602, 19.2], [5.232, 2.979, 16.421], [7.981, 2.131, 22.632], [5.154, 7.806, 18.54], [6.85, 7.166, 17.454], [2.781, 7.38, 24.588], [9.397, 7.377, 23.117], [4.148, 3.881, 23.112], [4.0, 0.298, 21.046], [2.005, 3.533, 19.47], [3.109, 8.377, 18.763], [3.014, 5.546, 20.38], [0.009, 5.628, 22.83], [9.32, 3.934, 21.027], [9.782, 6.925, 18.365], [6.447, 7.433, 20.244], [0.009, 2.128, 22.832], [8.464, 2.111, 20.519], [0.803, 1.216, 17.199], [9.458, 0.337, 20.966], [0.341, 7.378, 24.641], [1.486, 9.126, 24.216], [9.397, 3.877, 23.118], [8.018, 5.255, 19.159], [8.03, 7.38, 24.591], [8.03, 0.378, 24.589], [9.791, 2.045, 19.013], [8.424, 5.82, 17.246], [4.149, 0.381, 23.114], [0.632, 10.463, 15.535], [5.26, 9.13, 22.826], [0.54, 9.284, 17.264], [7.981, 5.632, 22.632], [0.638, 8.592, 14.382], [0.831, 8.859, 19.886], [6.672, 0.998, 17.633], [9.448, 3.826, 13.909], [7.26, 9.346, 16.824], [2.993, 1.661, 12.712], [6.002, 1.081, 19.15], [4.967, 9.054, 16.934], [0.28, 5.484, 12.242], [6.68, 2.73, 19.695], [6.291, 3.457, 15.292], [0.944, 5.338, 14.658], [4.294, 0.586, 16.241], [9.553, 8.035, 14.528], [4.328, 1.529, 18.793], [2.126, 6.526, 16.814], [5.594, 4.248, 13.93], [7.01, 0.575, 20.641], [9.982, 4.434, 17.475], [3.679, 5.745, 14.624], [4.802, 1.703, 14.209], [2.314, 5.309, 15.67], [6.281, 5.177, 20.469], [6.026, 6.718, 13.656], [4.507, 5.831, 19.095]]}, "notes_on_the_results": {"known_limit": "Where our DFT code holds a lanthanide's 4f shell in the core, it uses pslibrary's PAW files with an added f projector. That projector was set by agreement with VASP, so a repeat in VASP isn't wholly independent. "}, "run_times": ["melt and quench of 2 cells with the learned potential PET-MAD, 64 runs (168 atoms): 2,203 to 5,305 s each on 4 vCPUs (AMD EPYC, Intel Xeon).", "r²SCAN relaxation in our DFT code, 128 runs (168 atoms): 153 to 782 s each on 16 vCPUs (AMD EPYC, Intel Xeon).", "HSE06 single point in our DFT code, 4 runs (168 atoms): 536 to 917 s each on 16 vCPUs (AMD EPYC)."]}